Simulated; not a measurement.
{"material": "amorphous Ta₂O₅", "defect": "Si in place of O", "method": "These results are calculated by density functional theory, in the hybrid HSE06 unless a key names another functional. The film is modelled by 6 periodic cells, with no surface, which were chosen from 8 for a low energy and a wide gap. First the learned potential PET-MAD-S 1.6 quenched them from the melt at about 70 K/ps, with springs to keep hot anions from pairing. r²SCAN then aged each by keeping whichever of over 100 local disturbances lowered it, and r²SCAN+rVV10 relaxed it to zero stress. Plain r²SCAN then relaxed its atoms once more. Each site is a random O atom of a cell. The film only relaxes about the defect, and isn't melted or annealed with it, so an impurity that was there during growth may be bonded otherwise. Our plane-wave PAW DFT code relaxed each charge at fixed volume and spin, first in r²SCAN (500 eV) from distorted starts and from the neighbouring charges' structures, and then in HSE06 (450 eV) from the best of those, at Γ. Spin–orbit coupling and zero-point motion are left out. Charged cells have Kumagai and Oba's correction, and vertical levels that of Gake et al., both in our own code, with the film's dielectric constants from perturbation theory in r²SCAN, at Γ in one to three of its cells.", "known_error": "In our tests, mostly on vacancies, H and main-group guests in oxides and nitrides, a site's thermodynamic level in HSE06 moved by 0.05 eV in VASP at the same structures (root mean square), by 0.2 in a cell four times as large, and by 0.2 with 60% more starts, which moved a mean of six sites by 0.1. Most hardly moved, and a few by 1 eV or more. Those starts moved HSE06's vertical levels by 0.4 eV, and formation energies in both HSE06 and r²SCAN by 0.2, apart from two sites in Si₃N₄. Where we compared them, HSE06's gaps of such cells lay from about 1.5 eV under measured ones (SiO₂ and AlN) to about 1 over (Nb₂O₅), so whether a level near an edge is in a real film's gap isn't settled.", "check_against_measurements": "In HSE06, eleven vertical levels in amorphous oxides were 0.9 eV from measured absorption, photoemission and detrapping energies (root mean square), which misses our bar of 0.6, though an absorption also has the attraction that these leave out. The error in a change was 1.2 eV, against 2.1 for predicting none. HSE06's thermodynamic levels in two silicate glasses failed against redox potentials in melts: under 80% of pairs were in order, and changes were worse than predicting none. A melt compensates each charge and these cells don't, and the errors follow the defect's charge, by about 1 eV for each unit.", "definitions": "A level is the Fermi level at which two relaxed charges are equal in energy, whatever barrier lies between them. A vertical level keeps the atoms of its first charge, and has no attraction between electron and hole. Each method's edges are its own highest filled and lowest empty levels of the same cell with nothing added. They can be tail states, and they and the film's own traps can lie on the miscoordinated atoms that a fast quench leaves. U is the level at which a charge gains an electron less that at which it loses one. It is given only at sites where every carrier is on or beside the defect, so its mean needn't be the difference of the mean levels. A carrier counts as spread if under about half of it lies in a sphere of 15 atoms' volume. So small a cell can't hold a shallow, hydrogen-like state. A state with no unpaired electron is spin-restricted. Each method has its own state of each charge, which is the lowest that it found, except that one with a spread carrier has to be 0.7 eV lower to count, and one with a carrier trapped elsewhere 0.5 eV. Charges that weren't tried can be lower, as the film itself can trap further carriers. A bond is any contact within 0.45 Å of the covalent radii's sum that no third atom bridges at over 80°. Formation energies have the Fermi level at the method's own valence edge, and exchange atoms with Si and O₂ molecules. They leave out what the glass itself gained, where undoing the defect shows a gain. An atom's spin or share is that in its Voronoi cell.", "charges_tried": ["+2", "+1", "0", "−1", "−2"], "site": "6 of 6", "place_angstrom": [6.19, 8.53, 7.12], "bonds_of_the_O_that_was_there_in_r2scan": "Ta at 1.91, Ta at 1.92 Å", "the_host_cells_atoms_by_number_of_bonds_in_r2scan": {"O": {"2": 54, "3": 21}, "Ta": {"4": 1, "5": 9, "6": 18, "7": 2}}, "structure_before_relaxing_made_from_the_r2scan_host": {"lattice_angstrom": [[11.771, -0.259, -0.158], [-0.258, 11.714, 0.072], [-0.147, 0.063, 10.835]], "positions_angstrom": {"O1": [6.88, 5.65, 2.78], "O2": [3.8, 0.93, 8.19], "O3": [10.75, 1.14, 3.87], "O4": [8.62, 11.17, 3.33], "O5": [0.07, 5.25, 7.31], "O6": [11.25, 5.93, 4.68], "O7": [5.7, 2.17, 9.89], "O8": [7.59, 6.25, 7.73], "O9": [4.79, 5.9, 7.98], "O10": [0.36, 3.97, 9.86], "O11": [8.88, 4.71, 0.42], "O12": [8.34, 9.63, 6.53], "O13": [4.68, 4.22, 3.54], "O14": [10.03, 8.7, 3.91], "O15": [6.92, 3.32, 1.42], "O16": [3.72, 3.0, 0.75], "O17": [0.02, 7.33, 10.18], "O18": [7.99, 8.76, 2.0], "O19": [2.47, 4.02, 6.28], "O20": [2.38, 10.32, 9.46], "O21": [5.54, 10.63, 3.24], "O22": [1.29, 1.76, 7.26], "O23": [2.24, 11.01, 6.67], "O24": [1.93, 5.25, 3.95], "O25": [4.18, 1.75, 5.39], "O26": [5.2, 10.63, 8.81], "O27": [0.22, 9.36, 5.98], "O28": [8.71, 3.28, 3.51], "O29": [5.91, 9.42, 0.52], "O30": [2.63, 3.12, 8.89], "O31": [11.24, 0.87, 9.79], "O32": [4.19, 6.58, 5.5], "O33": [7.0, 7.18, 4.82], "O34": [10.67, 11.43, 1.7], "O35": [6.95, 1.12, 4.34], "O36": [3.32, 9.97, 1.47], "O37": [2.08, 2.46, 3.25], "O38": [4.24, 0.28, 0.14], "O39": [1.94, 1.11, 10.06], "O40": [7.75, 3.27, 7.35], "O41": [1.88, 0.48, 1.67], "O42": [-0.07, 3.37, 5.35], "O43": [5.27, 11.01, 6.23], "O44": [9.28, 1.61, 5.73], "O45": [8.77, 1.92, 9.84], "O46": [9.37, 9.86, 0.3], "O47": [9.12, 7.62, 10.1], "O48": [10.74, 8.2, 1.55], "O49": [4.25, 6.86, 3.08], "O50": [7.81, 0.35, 7.66], "O51": [9.7, 5.87, 2.59], "O52": [6.9, 6.97, 10.6], "O53": [10.74, 9.3, 8.57], "O54": [1.86, 6.74, 6.01], "O55": [1.03, 7.52, 3.08], "O56": [8.87, 1.57, 1.63], "O57": [0.51, 10.06, 0.28], "O58": [6.21, 4.84, 5.71], "O59": [0.43, 10.75, 3.52], "O60": [9.99, 5.4, 8.98], "O61": [2.64, 8.86, 4.65], "O62": [4.86, 3.24, 7.58], "O63": [4.79, 1.31, 2.74], "O64": [1.16, 0.84, 4.98], "O65": [9.68, 7.58, 6.49], "O66": [11.65, 2.16, 1.5], "O67": [6.76, 0.35, 0.83], "O68": [10.55, 11.29, 6.5], "O69": [6.91, 4.48, 9.39], "O70": [3.49, 8.67, 7.61], "O71": [2.02, 6.32, 8.67], "O72": [3.15, 11.3, 4.21], "O73": [10.78, 2.15, 7.67], "O74": [7.52, 9.66, 9.23], "Ta75": [7.51, 8.73, 10.9], "Ta76": [8.28, 4.61, 2.24], "Ta77": [7.33, 2.0, 0.21], "Ta78": [5.55, 5.86, 4.2], "Ta79": [9.51, 9.79, 2.37], "Ta80": [8.82, 1.89, 7.7], "Ta81": [6.67, 10.31, 7.66], "Ta82": [0.74, 2.27, 9.05], "Ta83": [7.74, 7.66, 6.42], "Ta84": [3.79, 2.84, 2.63], "Ta85": [1.61, 10.39, 4.97], "Ta86": [8.26, 5.8, 9.72], "Ta87": [5.14, 0.19, 4.53], "Ta88": [2.67, 7.04, 4.08], "Ta89": [10.46, 1.18, 0.57], "Ta90": [0.7, 1.01, 3.05], "Ta91": [11.39, 1.3, 5.82], "Ta92": [3.27, 2.45, 6.86], "Ta93": [0.82, 4.99, 5.5], "Ta94": [3.26, 6.86, 7.36], "Ta95": [0.15, 5.69, 9.08], "Ta96": [8.71, 1.35, 3.82], "Ta97": [3.45, 10.6, 8.03], "Ta98": [10.39, 9.36, 6.75], "Ta99": [3.81, 2.0, 9.96], "Ta100": [5.1, 10.8, 1.44], "Ta101": [10.8, 8.6, 10.43], "Ta102": [10.94, 7.14, 3.25], "Ta103": [6.14, 4.61, 7.6], "Ta104": [2.13, 10.98, 0.42], "Si105": [6.19, 8.53, 7.12]}}, "gap_in_hse06_ev": 4.88, "gap_in_r2scan_ev": 3.79, "levels": [{"charges": "+2/+1", "above_valence_edge_in_hse06_ev": 4.21, "below_conduction_edge_in_hse06_ev": 0.67, "above_valence_edge_in_r2scan_ev": 3.97, "notes_on_hse06": ["Here a carrier lies mainly on the film's atoms beyond the defect's first neighbours at charge +1, in a trap that the film has anyway or that the defect made."]}, {"charges": "+1/0", "above_valence_edge_in_hse06_ev": 3.77, "below_conduction_edge_in_hse06_ev": 1.11, "above_valence_edge_in_r2scan_ev": 2.54, "notes_on_hse06": ["Here a carrier lies mainly on the film's atoms beyond the defect's first neighbours at charge +1, in a trap that the film has anyway or that the defect made."]}, {"charges": "0/−1", "above_valence_edge_in_hse06_ev": 4.3, "below_conduction_edge_in_hse06_ev": 0.58, "above_valence_edge_in_r2scan_ev": 3.36, "notes_on_hse06": ["Here the spin changes on the atoms beside the Si, and hardly on the Si itself."]}, {"charges": "−1/−2", "above_valence_edge_in_hse06_ev": 4.39, "below_conduction_edge_in_hse06_ev": 0.49, "above_valence_edge_in_r2scan_ev": 3.64, "notes_on_hse06": ["Here the spin changes on the atoms beside the Si, and hardly on the Si itself."]}, {"charges": "+2/0", "above_valence_edge_in_hse06_ev": 3.99, "below_conduction_edge_in_hse06_ev": 0.89, "above_valence_edge_in_r2scan_ev": 3.25}], "vertical_levels": [{"from_charge": "0", "to_charge": "+1", "above_valence_edge_in_hse06_ev": 2.85, "below_conduction_edge_in_hse06_ev": 2.03}, {"from_charge": "−1", "to_charge": "0", "above_valence_edge_in_hse06_ev": 3.52, "below_conduction_edge_in_hse06_ev": 1.35}, {"from_charge": "−2", "to_charge": "−1", "above_valence_edge_in_hse06_ev": 2.9, "below_conduction_edge_in_hse06_ev": 1.98}], "u_by_charge_in_hse06_ev": {"−1": 0.08}, "states_in_hse06": [{"charge": "+2", "unpaired_electrons": 0, "carriers": "on or beside the defect", "lowest_of_the_charges_tried_at_fermi_levels": "below 3.99 eV", "formation_energy_in_r2scan_ev": 0.11, "correction_included_in_hse06_ev": 0.39, "bonds_of_the_added_Si": "O at 1.62, O at 1.66, Ta at 2.56, Ta at 2.99 Å", "new_bonds_between_anions": ["O32–Si105 at 1.62 Å", "O70–Si105 at 1.66 Å"], "other_minima": [{"uncorrected_energy_over_this_in_hse06_ev": 0.39, "unpaired_electrons": 0}], "unpaired_electrons_tried_in_either_method": [0, 2], "starts": {"HSE06": 3, "r²SCAN": 17}, "largest_force_ev_per_angstrom": 0.029, "relaxed_positions_of_atoms_that_moved_over_0.15_angstrom": {"O1": [7.11, 5.89, 3.22], "O2": [3.54, 0.65, 7.52], "O3": [10.85, 1.26, 3.7], "O5": [-0.02, 5.54, 7.34], "O6": [11.9, 6.23, 4.6], "O7": [5.06, 2.87, 10.71], "O8": [7.51, 6.08, 8.09], "O9": [4.77, 5.42, 8.22], "O10": [0.34, 3.81, 9.77], "O11": [8.73, 4.47, 0.67], "O13": [4.87, 4.5, 3.91], "O14": [10.07, 8.62, 3.72], "O15": [6.8, 3.51, 1.93], "O16": [3.25, 3.54, 1.56], "O18": [7.84, 8.78, 1.85], "O19": [2.48, 4.41, 6.94], "O20": [2.68, 10.15, 9.56], "O21": [5.59, 10.88, 2.74], "O22": [1.25, 1.96, 7.19], "O23": [2.45, 10.02, 6.62], "O24": [2.24, 4.92, 4.17], "O25": [3.54, 2.52, 5.36], "O26": [5.37, 11.04, 8.62], "O27": [0.01, 9.69, 5.73], "O28": [8.86, 3.35, 3.74], "O29": [6.03, 9.62, 0.06], "O30": [2.57, 2.75, 9.29], "O31": [10.57, 1.04, 9.51], "O32": [4.81, 7.13, 6.02], "O33": [7.3, 7.16, 5.41], "O34": [10.5, 11.32, 1.55], "O35": [6.95, 1.38, 4.14], "O36": [3.44, 10.23, 1.34], "O37": [1.76, 2.41, 3.41], "O38": [4.12, 0.49, -0.15], "O39": [1.27, 0.53, 9.65], "O40": [7.83, 3.03, 7.54], "O41": [2.1, 1.03, 1.18], "O42": [0.05, 3.48, 5.4], "O43": [5.94, 11.16, 5.74], "O44": [9.33, 1.38, 5.6], "O45": [8.49, 2.05, 10.04], "O46": [9.27, 9.71, 0.08], "O47": [9.12, 7.45, 10.04], "O49": [4.22, 6.93, 3.55], "O50": [8.12, 0.14, 7.9], "O51": [9.9, 5.78, 2.65], "O52": [6.94, 6.82, 10.85], "O53": [10.87, 9.41, 8.61], "O54": [2.29, 6.73, 6.01], "O55": [1.12, 7.05, 2.53], "O56": [8.75, 1.7, 1.7], "O57": [0.6, 9.85, 0.32], "O58": [6.26, 4.84, 5.95], "O59": [1.06, 10.97, 3.02], "O60": [9.91, 5.1, 9.22], "O61": [2.15, 8.8, 4.21], "O62": [5.02, 2.91, 7.71], "O63": [4.56, 1.72, 3.08], "O64": [0.97, 0.54, 5.0], "O65": [9.79, 7.67, 6.89], "O66": [11.55, 2.04, 1.22], "O67": [6.58, 0.79, 0.58], "O68": [10.67, 11.48, 6.82], "O69": [6.92, 4.17, 9.67], "O70": [3.95, 8.09, 8.13], "O71": [1.99, 6.12, 9.02], "O72": [3.39, 11.34, 4.61], "O73": [10.74, 2.28, 7.48], "O74": [7.33, 8.92, 8.73], "Ta75": [7.49, 8.62, 10.69], "Ta76": [8.3, 4.62, 2.57], "Ta77": [7.06, 2.63, 0.33], "Ta78": [5.75, 6.08, 4.55], "Ta79": [9.38, 9.7, 2.28], "Ta80": [8.98, 1.72, 8.16], "Ta81": [6.63, 10.42, 7.31], "Ta82": [0.52, 2.06, 8.95], "Ta83": [7.93, 7.72, 7.01], "Ta84": [3.51, 3.28, 3.46], "Ta86": [8.25, 5.65, 9.95], "Ta87": [5.34, 0.25, 4.06], "Ta88": [2.41, 6.97, 3.96], "Ta89": [10.16, 1.13, 0.55], "Ta90": [0.72, 1.04, 2.82], "Ta91": [11.32, 1.35, 5.68], "Ta92": [3.25, 2.48, 7.15], "Ta93": [0.96, 5.02, 5.74], "Ta94": [3.22, 6.3, 7.69], "Ta95": [0.04, 5.57, 9.17], "Ta97": [3.6, 10.56, 8.01], "Ta98": [10.4, 9.59, 6.8], "Ta99": [3.3, 2.35, 10.98], "Ta100": [5.15, 11.0, 0.88], "Ta102": [11.09, 7.1, 3.05], "Ta103": [6.3, 4.28, 7.72], "Ta104": [2.06, 10.97, 0.27], "Si105": [5.04, 8.46, 6.92]}}, {"charge": "+1", "unpaired_electrons": 1, "carriers": "some trapped elsewhere in the film", "formation_energy_in_r2scan_ev": 4.08, "correction_included_in_hse06_ev": 0.16, "bonds_of_the_added_Si": "O at 1.67, O at 1.73, Ta at 2.52, Ta at 2.74 Å", "new_bonds_between_anions": ["O32–Si105 at 1.67 Å", "O70–Si105 at 1.73 Å"], "atoms_with_most_spin": [{"atom": "Ta81", "spin": 0.37, "from_the_added_atom_angstrom": 2.7, "bonds": "O at 1.87, O at 1.98, O at 2.01, O at 2.02, O at 2.06, Si at 2.74 Å"}, {"atom": "Ta83", "spin": 0.25, "from_the_added_atom_angstrom": 3.3, "bonds": "O at 1.84, O at 1.85, O at 1.91, O at 1.98 Å"}], "other_minima": [{"uncorrected_energy_over_this_in_hse06_ev": 0.3, "unpaired_electrons": 1}, {"uncorrected_energy_over_this_in_hse06_ev": 0.51, "unpaired_electrons": 1, "carriers": "on or beside the defect"}, {"uncorrected_energy_over_this_in_hse06_ev": 0.86, "unpaired_electrons": 3}], "unpaired_electrons_tried_in_either_method": [1, 3], "starts": {"HSE06": 5, "r²SCAN": 20}, "largest_force_ev_per_angstrom": 0.037, "relaxed_positions_of_atoms_that_moved_over_0.15_angstrom": {"O1": [6.93, 5.5, 3.02], "O2": [3.5, 1.17, 8.2], "O3": [10.85, 1.03, 3.95], "O4": [8.63, 10.96, 3.59], "O6": [11.83, 6.19, 4.61], "O7": [5.28, 2.72, 9.42], "O8": [7.56, 6.58, 7.86], "O9": [4.54, 5.23, 8.22], "O10": [-0.04, 4.02, 9.88], "O11": [8.82, 4.99, 0.44], "O12": [8.47, 9.58, 6.45], "O13": [4.77, 4.13, 3.71], "O14": [10.24, 8.52, 3.94], "O15": [7.03, 3.38, 1.27], "O16": [3.89, 3.01, 0.94], "O18": [8.03, 8.59, 1.94], "O19": [2.19, 3.65, 6.32], "O21": [5.85, 10.67, 2.9], "O22": [1.05, 1.66, 7.48], "O23": [2.44, 11.59, 6.46], "O24": [1.79, 4.79, 3.91], "O25": [4.05, 1.55, 4.74], "O26": [5.17, 10.74, 8.52], "O27": [0.59, 9.37, 6.51], "O28": [8.88, 3.14, 3.28], "O29": [6.14, 9.83, 0.32], "O30": [2.23, 3.3, 9.2], "O31": [10.9, 0.85, 9.81], "O32": [4.71, 7.04, 5.93], "O34": [10.91, 10.95, 2.18], "O35": [7.0, 1.22, 4.1], "O36": [3.59, 10.04, 1.19], "O37": [2.16, 2.39, 2.96], "O38": [4.11, 0.4, -0.11], "O39": [1.71, 1.17, 10.26], "O40": [7.39, 2.88, 7.15], "O41": [2.0, 0.06, 1.93], "O42": [-0.51, 3.5, 5.43], "O43": [5.84, 11.01, 5.9], "O45": [8.5, 2.16, 9.57], "O46": [9.36, 10.16, 0.45], "O47": [9.1, 7.72, 10.22], "O49": [4.14, 6.62, 3.39], "O50": [8.05, 0.09, 7.8], "O51": [9.8, 5.73, 2.74], "O52": [6.77, 7.06, 10.56], "O53": [10.61, 9.39, 8.65], "O54": [2.32, 6.25, 5.89], "O55": [1.04, 6.91, 2.41], "O56": [9.0, 1.11, 1.65], "O58": [6.11, 4.86, 5.93], "O59": [0.81, 10.94, 4.22], "O60": [9.88, 5.61, 8.9], "O61": [2.02, 8.38, 4.36], "O62": [4.6, 2.84, 6.84], "O63": [4.87, 1.04, 2.44], "O64": [1.29, 1.54, 5.08], "O65": [9.89, 7.58, 6.5], "O66": [11.69, 1.54, 1.48], "O67": [6.58, 0.82, 0.25], "O68": [10.67, 11.25, 6.41], "O69": [7.02, 4.39, 9.27], "O70": [3.5, 9.4, 6.77], "O71": [1.91, 6.38, 8.8], "O72": [3.59, 10.6, 4.31], "O73": [10.62, 2.17, 7.67], "O74": [7.44, 9.37, 9.03], "Ta77": [7.05, 2.5, -0.35], "Ta78": [5.63, 5.86, 4.39], "Ta79": [9.47, 9.63, 2.59], "Ta80": [8.73, 1.74, 7.66], "Ta81": [6.77, 10.15, 7.47], "Ta82": [0.45, 2.27, 9.2], "Ta83": [7.98, 7.67, 6.42], "Ta84": [3.96, 2.66, 2.87], "Ta85": [2.01, 10.02, 5.23], "Ta86": [8.15, 5.94, 9.67], "Ta87": [5.37, 0.0, 4.26], "Ta88": [2.31, 6.6, 3.8], "Ta89": [10.42, 0.38, 0.73], "Ta90": [0.83, 0.95, 3.17], "Ta92": [2.92, 1.9, 6.39], "Ta93": [0.79, 4.77, 5.59], "Ta94": [3.26, 6.36, 7.55], "Ta95": [0.0, 5.72, 9.1], "Ta96": [8.79, 1.23, 3.73], "Ta97": [3.41, 10.94, 8.07], "Ta98": [10.59, 9.38, 6.82], "Ta99": [3.48, 2.27, 10.07], "Ta100": [5.18, 11.15, 1.2], "Ta102": [11.08, 6.98, 3.07], "Ta103": [5.83, 3.95, 7.55], "Si105": [4.81, 8.3, 7.03]}}, {"charge": "0", "unpaired_electrons": 0, "carriers": "on or beside the defect", "lowest_of_the_charges_tried_at_fermi_levels": "above 3.99 eV and below 4.30 eV", "formation_energy_in_r2scan_ev": 6.62, "bonds_of_the_added_Si": "O at 1.69, O at 1.74, Ta at 2.53, Ta at 2.65 Å", "new_bonds_between_anions": ["O32–Si105 at 1.69 Å", "O70–Si105 at 1.74 Å"], "other_minima": [{"uncorrected_energy_over_this_in_hse06_ev": 0.09, "unpaired_electrons": 0}], "unpaired_electrons_tried_in_either_method": [0, 2], "starts": {"HSE06": 3, "r²SCAN": 20}, "largest_force_ev_per_angstrom": 0.046, "relaxed_positions_of_atoms_that_moved_over_0.15_angstrom": {"O1": [6.92, 5.51, 3.01], "O2": [3.51, 1.19, 8.19], "O4": [8.62, 10.98, 3.57], "O6": [11.79, 6.2, 4.62], "O7": [5.28, 2.74, 9.42], "O8": [7.59, 6.58, 7.83], "O9": [4.55, 5.24, 8.22], "O10": [-0.04, 4.02, 9.89], "O11": [8.8, 5.0, 0.43], "O12": [8.58, 9.6, 6.38], "O13": [4.76, 4.14, 3.7], "O14": [10.19, 8.5, 3.95], "O15": [7.02, 3.38, 1.25], "O16": [3.89, 3.01, 0.93], "O18": [8.03, 8.62, 1.93], "O19": [2.19, 3.67, 6.31], "O21": [5.86, 10.67, 2.88], "O22": [1.06, 1.69, 7.47], "O23": [2.46, 11.61, 6.45], "O24": [1.77, 4.81, 3.9], "O25": [4.06, 1.56, 4.74], "O26": [5.16, 10.7, 8.47], "O27": [0.59, 9.41, 6.51], "O28": [8.88, 3.15, 3.26], "O29": [6.13, 9.83, 0.31], "O30": [2.23, 3.32, 9.2], "O31": [10.91, 0.84, 9.82], "O32": [4.68, 7.03, 5.95], "O34": [10.91, 10.96, 2.18], "O35": [7.0, 1.24, 4.09], "O36": [3.59, 10.06, 1.2], "O37": [2.17, 2.42, 2.96], "O38": [4.12, 0.41, -0.13], "O39": [1.71, 1.18, 10.25], "O40": [7.33, 2.79, 7.16], "O41": [2.01, 0.09, 1.92], "O42": [-0.53, 3.53, 5.42], "O43": [5.89, 10.97, 5.85], "O45": [8.5, 2.14, 9.56], "O46": [9.37, 10.17, 0.45], "O47": [9.11, 7.72, 10.23], "O49": [4.13, 6.64, 3.39], "O50": [8.06, 0.03, 7.76], "O51": [9.79, 5.73, 2.72], "O52": [6.77, 7.08, 10.52], "O53": [10.64, 9.47, 8.71], "O54": [2.29, 6.28, 5.88], "O55": [1.03, 6.92, 2.42], "O56": [9.0, 1.13, 1.64], "O58": [6.14, 4.87, 5.92], "O59": [0.82, 10.97, 4.21], "O60": [9.89, 5.61, 8.92], "O61": [2.01, 8.4, 4.34], "O62": [4.58, 2.89, 6.82], "O63": [4.88, 1.04, 2.43], "O64": [1.29, 1.56, 5.08], "O65": [9.96, 7.6, 6.62], "O66": [11.69, 1.55, 1.48], "O67": [6.59, 0.83, 0.24], "O68": [10.7, 11.29, 6.41], "O69": [7.04, 4.39, 9.24], "O70": [3.45, 9.4, 6.77], "O71": [1.91, 6.39, 8.8], "O72": [3.59, 10.61, 4.3], "O73": [10.61, 2.15, 7.67], "O74": [7.48, 9.39, 9.03], "Ta77": [7.06, 2.5, -0.37], "Ta78": [5.63, 5.9, 4.4], "Ta79": [9.46, 9.63, 2.59], "Ta80": [8.7, 1.68, 7.64], "Ta81": [6.8, 10.01, 7.38], "Ta82": [0.44, 2.28, 9.19], "Ta83": [8.0, 7.69, 6.38], "Ta84": [3.97, 2.66, 2.87], "Ta85": [2.0, 10.04, 5.24], "Ta86": [8.15, 5.96, 9.63], "Ta87": [5.38, -0.02, 4.25], "Ta88": [2.31, 6.62, 3.81], "Ta89": [10.42, 0.39, 0.74], "Ta90": [0.83, 0.97, 3.17], "Ta92": [2.92, 1.92, 6.38], "Ta93": [0.78, 4.78, 5.59], "Ta94": [3.26, 6.36, 7.54], "Ta96": [8.79, 1.24, 3.73], "Ta97": [3.41, 10.95, 8.07], "Ta98": [10.59, 9.39, 6.87], "Ta99": [3.48, 2.28, 10.06], "Ta100": [5.19, 11.17, 1.19], "Ta102": [11.07, 6.98, 3.08], "Ta103": [5.85, 3.97, 7.54], "Si105": [4.79, 8.31, 7.04]}}, {"charge": "−1", "unpaired_electrons": 1, "carriers": "on or beside the defect", "lowest_of_the_charges_tried_at_fermi_levels": "above 4.30 eV and below 4.39 eV", "formation_energy_in_r2scan_ev": 9.98, "correction_included_in_hse06_ev": -0.09, "bonds_of_the_added_Si": "O at 1.72, Ta at 2.55, Ta at 2.65, Ta at 3.20 Å", "new_bonds_between_anions": ["O70–Si105 at 1.71 Å"], "atoms_with_most_spin": [{"atom": "Ta94", "spin": 0.42, "from_the_added_atom_angstrom": 2.6, "bonds": "O at 1.85, O at 1.94, O at 1.97, O at 2.14, Si at 2.55 Å"}, {"atom": "Si105", "spin": 0.11}, {"atom": "Ta83", "spin": 0.1, "from_the_added_atom_angstrom": 3.2, "bonds": "O at 1.85, O at 1.85, O at 1.93, O at 1.96, Si at 3.20 Å"}], "other_minima": [{"uncorrected_energy_over_this_in_hse06_ev": 0.38, "unpaired_electrons": 1, "carriers": "some trapped elsewhere in the film"}], "unpaired_electrons_tried_in_either_method": [1], "starts": {"HSE06": 2, "r²SCAN": 20}, "largest_force_ev_per_angstrom": 0.02, "relaxed_positions_of_atoms_that_moved_over_0.15_angstrom": {"O1": [7.15, 5.52, 3.04], "O2": [3.5, 1.28, 8.19], "O3": [10.84, 1.02, 3.94], "O4": [8.67, 10.93, 3.6], "O6": [11.36, 6.05, 4.68], "O7": [5.24, 2.85, 9.46], "O8": [7.43, 6.7, 7.88], "O9": [4.61, 5.32, 8.17], "O10": [-0.1, 4.01, 9.96], "O11": [8.81, 4.94, 0.32], "O13": [4.84, 4.08, 3.57], "O14": [10.33, 8.53, 3.9], "O15": [7.05, 3.43, 1.22], "O16": [3.8, 3.06, 0.91], "O18": [8.08, 8.57, 1.97], "O19": [2.12, 3.72, 6.33], "O20": [2.67, 10.42, 9.32], "O21": [5.79, 10.74, 2.96], "O22": [1.02, 1.68, 7.47], "O23": [2.49, 11.63, 6.5], "O24": [1.87, 4.97, 4.06], "O25": [4.0, 1.64, 4.74], "O26": [5.42, 11.59, 8.6], "O27": [0.42, 9.39, 6.43], "O28": [8.9, 3.09, 3.23], "O29": [6.17, 9.87, 0.43], "O30": [2.16, 3.35, 9.19], "O31": [10.87, 0.85, 9.8], "O32": [4.16, 6.21, 5.52], "O33": [6.71, 7.32, 4.92], "O34": [10.94, 10.96, 2.13], "O35": [7.0, 1.17, 4.15], "O36": [3.61, 10.1, 1.18], "O37": [2.07, 2.46, 2.96], "O38": [4.1, 0.53, -0.02], "O39": [1.68, 1.18, 10.2], "O40": [7.2, 2.61, 7.22], "O41": [1.97, 0.09, 1.87], "O42": [-0.51, 3.5, 5.38], "O43": [5.56, 11.11, 6.05], "O45": [8.51, 2.19, 9.59], "O46": [9.39, 10.16, 0.43], "O47": [9.06, 7.76, 10.2], "O49": [4.3, 6.66, 3.14], "O50": [8.3, 0.0, 7.94], "O51": [9.99, 5.65, 2.43], "O52": [6.75, 7.03, 10.62], "O53": [10.51, 9.38, 8.59], "O54": [1.89, 6.53, 6.08], "O55": [1.16, 6.99, 2.72], "O56": [8.96, 1.06, 1.67], "O57": [0.58, 10.12, 0.02], "O58": [6.35, 4.85, 5.85], "O59": [0.79, 10.96, 4.2], "O60": [9.88, 5.68, 8.84], "O61": [2.25, 8.48, 4.42], "O62": [4.53, 3.0, 6.78], "O63": [4.84, 1.09, 2.46], "O64": [1.27, 1.54, 5.09], "O65": [9.58, 7.71, 6.38], "O66": [11.64, 1.56, 1.47], "O67": [6.59, 0.9, 0.29], "O69": [7.08, 4.41, 9.12], "O70": [3.38, 9.4, 6.74], "O71": [1.9, 6.22, 8.8], "O72": [3.5, 10.72, 4.29], "O73": [10.61, 2.23, 7.67], "O74": [7.26, 9.36, 9.1], "Ta76": [8.42, 4.54, 2.16], "Ta77": [7.03, 2.56, -0.39], "Ta79": [9.53, 9.62, 2.58], "Ta80": [8.72, 1.71, 7.69], "Ta82": [0.41, 2.3, 9.2], "Ta83": [7.65, 7.83, 6.43], "Ta84": [3.89, 2.68, 2.79], "Ta85": [1.94, 10.08, 5.32], "Ta86": [8.19, 5.96, 9.59], "Ta87": [5.25, 0.07, 4.3], "Ta88": [2.67, 6.68, 4.12], "Ta89": [10.38, 0.39, 0.72], "Ta90": [0.81, 0.96, 3.15], "Ta92": [2.88, 2.0, 6.4], "Ta93": [0.67, 4.9, 5.61], "Ta94": [3.29, 6.4, 7.46], "Ta96": [8.77, 1.2, 3.75], "Ta97": [3.72, 11.01, 7.97], "Ta99": [3.46, 2.31, 10.0], "Ta100": [5.19, 11.22, 1.23], "Ta102": [11.18, 6.94, 3.05], "Ta103": [5.87, 4.03, 7.45], "Si105": [4.69, 8.53, 7.42]}}, {"charge": "−2", "unpaired_electrons": 0, "lowest_of_the_charges_tried_at_fermi_levels": "above 4.39 eV", "formation_energy_in_r2scan_ev": 13.62, "correction_included_in_hse06_ev": -0.07, "bonds_of_the_added_Si": "Ta at 2.38, Ta at 2.66, Ta at 2.80, Ta at 2.81 Å", "other_minima": [{"uncorrected_energy_over_this_in_hse06_ev": 0.13, "unpaired_electrons": 0}], "unpaired_electrons_tried_in_either_method": [0], "starts": {"HSE06": 2, "r²SCAN": 9}, "largest_force_ev_per_angstrom": 0.012, "relaxed_positions_of_atoms_that_moved_over_0.15_angstrom": {"O1": [7.11, 5.5, 3.05], "O2": [3.44, 1.09, 8.29], "O3": [10.86, 0.93, 4.0], "O4": [8.68, 10.86, 3.63], "O5": [0.11, 5.13, 7.4], "O6": [11.44, 5.89, 4.68], "O7": [5.18, 2.77, 9.48], "O8": [7.46, 6.38, 7.77], "O9": [4.36, 5.45, 7.92], "O10": [-0.07, 4.03, 9.99], "O11": [8.77, 4.93, 0.34], "O12": [8.17, 9.63, 6.66], "O13": [4.81, 4.04, 3.61], "O14": [10.23, 8.37, 3.9], "O15": [7.01, 3.38, 1.26], "O16": [3.77, 2.96, 0.95], "O18": [8.05, 8.63, 1.81], "O19": [2.19, 3.54, 6.33], "O20": [2.65, 10.22, 9.47], "O21": [5.8, 10.65, 2.99], "O22": [1.0, 1.58, 7.56], "O23": [2.55, 11.38, 6.6], "O24": [1.98, 4.86, 4.05], "O25": [4.02, 1.48, 4.87], "O26": [5.26, 11.4, 8.69], "O27": [0.29, 9.29, 6.38], "O28": [8.88, 3.04, 3.23], "O29": [6.05, 9.78, 0.4], "O30": [2.16, 3.28, 9.23], "O31": [10.81, 0.89, 9.87], "O33": [6.81, 7.26, 4.93], "O34": [10.96, 10.86, 2.24], "O35": [7.01, 1.09, 4.14], "O36": [3.57, 10.03, 1.3], "O37": [2.1, 2.34, 3.09], "O38": [4.06, 0.44, 0.06], "O39": [1.63, 1.12, 10.28], "O40": [7.4, 3.2, 7.14], "O41": [1.98, 0.01, 1.96], "O42": [-0.42, 3.42, 5.4], "O43": [5.65, 11.1, 6.09], "O45": [8.41, 2.25, 9.54], "O46": [9.52, 10.1, 0.5], "O47": [9.07, 7.76, 10.1], "O49": [4.24, 6.53, 2.97], "O51": [9.94, 5.57, 2.48], "O52": [6.79, 7.11, 10.42], "O54": [1.93, 6.46, 5.98], "O55": [1.11, 6.8, 2.61], "O56": [9.0, 0.99, 1.68], "O57": [0.54, 10.1, 0.11], "O58": [6.03, 4.86, 5.84], "O59": [0.81, 10.85, 4.3], "O60": [9.9, 5.63, 8.87], "O61": [2.06, 8.39, 4.27], "O62": [4.58, 2.85, 6.95], "O63": [4.81, 1.01, 2.54], "O64": [1.29, 1.36, 5.21], "O65": [9.54, 7.65, 6.46], "O66": [11.7, 1.47, 1.57], "O67": [6.55, 0.84, 0.34], "O70": [2.94, 8.9, 6.99], "O71": [1.9, 6.52, 8.67], "O72": [3.56, 10.49, 4.45], "O73": [10.6, 2.21, 7.7], "O74": [7.79, 10.14, 9.37], "Ta75": [7.46, 8.89, 10.74], "Ta76": [8.36, 4.49, 2.19], "Ta77": [6.97, 2.5, -0.35], "Ta79": [9.52, 9.53, 2.59], "Ta80": [8.65, 1.96, 7.58], "Ta81": [6.62, 10.33, 7.83], "Ta82": [0.39, 2.27, 9.24], "Ta83": [7.63, 7.74, 6.51], "Ta84": [3.89, 2.62, 2.82], "Ta85": [1.94, 9.88, 5.37], "Ta86": [8.11, 5.95, 9.64], "Ta87": [5.28, -0.05, 4.4], "Ta88": [2.64, 6.62, 3.96], "Ta89": [10.46, 0.32, 0.79], "Ta90": [0.83, 0.83, 3.27], "Ta92": [2.93, 1.81, 6.51], "Ta93": [0.83, 4.75, 5.63], "Ta95": [-0.01, 5.7, 9.13], "Ta96": [8.79, 1.14, 3.76], "Ta97": [3.67, 10.61, 8.03], "Ta99": [3.42, 2.18, 10.01], "Ta100": [5.16, 11.14, 1.3], "Ta102": [11.16, 6.81, 3.09], "Ta103": [5.7, 4.15, 7.56], "Si105": [5.32, 8.35, 8.0]}}]}